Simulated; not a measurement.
{"formula": "BaY3Ru", "space_group": "Pmma", "property": "electric field gradients and quadrupole couplings", "method": {"name": "r²SCAN", "program": "dft", "known_error": "These runs use the DFT code's usual PAW data, as the ground state did."}, "notes": ["The gradients are for atoms at rest. Vzz is the tensor's principal value of largest size. A coupling is the size of eQVzz/h, for the isotope's tabulated quadrupole moment Q (Stone, IAEA, INDC(NDS)-0833, 2021). A site's number counts its element's sites in the structure's order.", "The gradients are those of the magnetic state, whose order, uneven filling of the orbitals or slight distortion can give a site a gradient or an asymmetry that the structure's symmetry forbids. Where it makes a site's atoms differ, the largest is given. An NQR line leaves out the hyperfine field of that order, which would split it.", "The remaining notes are on the crystal's structure and ground state.", "r²SCAN can give a metal moments that are too large, or that the real one lacks, and can choose the wrong order."], "caution": "Some of these results are doubtful; see the notes after them.", "values": {"sites": {"Ba": {"Vzz_1e21_V_per_m2": 3.09, "asymmetry": 0.8, "Vzz_axis": "along a", "isotope": "137Ba", "quadrupole_coupling_size_MHz": 17.6, "highest_NQR_line_MHz": 9.7}, "Y1": {"Vzz_1e21_V_per_m2": 4.92, "asymmetry": 0.11}, "Y2": {"Vzz_1e21_V_per_m2": -4.0, "asymmetry": 0.27}, "Ru": {"Vzz_1e21_V_per_m2": -9.92, "asymmetry": 0.37, "isotope": "101Ru", "quadrupole_coupling_size_MHz": 110, "highest_NQR_line_MHz": 32.3}}}, "structure": {"cell": {"a": 6.264, "b": 7.982, "c": 6.767}, "sites": [["Ba", "2e", 0.25, 0, 0.311], ["Y", "2f", 0.25, 0.5, 0.3371], ["Y", "4k", 0.25, 0.265, 0.826], ["Ru", "2b", 0, 0.5, 0]], "relaxed_in": "r²SCAN", "starting_structure": "a calculated one from the Open Quantum Materials Database"}, "ground_state": {"method": "r²SCAN", "program": "dft", "energy_above_hull_meV_per_atom": null, "magnetic_order": "ferromagnetic", "kind_of_order_is_decided_in_this_method": false}, "notes_on_the_results": {"notes": ["At Y1, Y2 and Ru, a coarser mesh of k-points may change the gradient by up to a quarter, or by 0.04 × 10²¹ V/m² where it is small.", "The remaining notes are on the crystal's structure and ground state.", "The magnetic order is undecided, since a rougher run with opposed spins, which are slight within the atomic spheres, ended near or below parallel spins and wasn't followed up.", "We don't give the energy above the hull, which is in doubt."]}, "run_times": {"this_property": ["r²SCAN single point with electric field gradients (10 atoms, 1,260 k-points, spin-polarised): 5.5 min on 16 vCPUs (Intel Xeon).", "r²SCAN single point with electric field gradients on a coarser k-mesh as a check (10 atoms, 560 k-points, spin-polarised): 90 s on 16 vCPUs (Intel Xeon).", "Together these used 1.9 vCPU-hours."]}}